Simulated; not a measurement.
{"formula": "CaLaGa", "space_group": "Cmcm", "property": "Bader charges", "method": {"name": "r²SCAN, with Bader's analysis of the density", "program": "our DFT code", "known_error": "In our tests on over 100 crystals, our DFT code's and VASP's mean charges of an element differed by 0.01 e in the median, and by about 0.3 e at most, in perchlorates, where our DFT code's match a calculation with all the electrons."}, "notes": ["A Bader charge is not an oxidation state: in a salt it's usually smaller, and in an alloy it also counts how the atoms share the space.", "Our own script averages the atoms' charges, and gives any maximum of the density on a bond between two like atoms of a non-metal or metalloid to those atoms.", "The remaining notes are on the crystal's structure and ground state.", "r²SCAN can give a metal moments that are too large, or that the real one lacks, and can choose the wrong order."], "caution": "Some of these results are doubtful; see the notes after them.", "values": {"mean_charges_e": null}, "structure": {"cell": {"a": 4.551, "b": 20.404, "c": 4.261}, "sites": [["Ca", "4c", 0, 0.1949, 0.25], ["La", "4c", 0, 0.4213, 0.25], ["Ga", "4c", 0, 0.0378, 0.25]], "relaxed_in": "r²SCAN", "starting_structure": "a calculated one from the Alexandria database"}, "ground_state": {"method": "r²SCAN", "program": "our DFT code", "energy_above_hull_meV_per_atom": 64, "magnetic_order": "ferromagnetic"}, "notes_on_the_results": {"notes": ["A run for this analysis departs from the ground state's: a moment differs by 0.56 μB. So one of the two isn't converged, or they are in different states. For that reason its figures, which follow, don't count as the crystal's values.", "Bader charges, in e, as each element's mean: La +1.00 and Ga −1.35.", "The density has maxima away from the nuclei, whose 0.15 electrons per formula unit belong to no atom.", "Some are so faint that a small change of the density could remove them. Ca has +0.50 e with them and about +0.35 without, so its charge is not settled.", "The atoms' regions have mean volumes, in Å³, of: Ca 33.2, La 32.1 and Ga 30.6. They leave out 3% of the cell, where the density is under 0.001 electrons per bohr³ or belongs to no atom.", "The remaining notes are on the crystal's structure and ground state.", "The crystal lies 64 meV per atom above another structure of this formula, one from Alexandria in space group P6_3/mmc."]}, "run_times": {"this_property": ["Our DFT code, r²SCAN single point with Bader charges (6 atoms, 480 k-points, spin-polarised): 57 s on 16 vCPUs (Intel Xeon)."]}}